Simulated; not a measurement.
{"formula": "Y2NiCu3Ge4", "space_group": "P-4m2", "property": "electric field gradients and quadrupole couplings", "method": {"name": "r²SCAN", "program": "our DFT code", "known_error": "In our tests on 74 crystals, 83 quadrupole couplings of various elements lay typically 10% from the measured ones, and within 25% four times in five, though small ones can be far off."}, "notes": ["The gradients are for atoms at rest. Vzz is the tensor's principal value of largest size. A coupling is the size of eQVzz/h, for the isotope's tabulated quadrupole moment Q (Stone, IAEA, INDC(NDS)-0833, 2021). A site's number counts its element's sites in the structure's order.", "The gradient at Ni is less sure than the known error says. In our repeats of gradients over 0.3 × 10²¹ V/m² that passed our other checks, our DFT code's and VASP's sizes differed by over a quarter at 17 of 48 sites of Ni and 12 of 44 of Ir, against 4% of all others."], "caution": "Some of these results are doubtful; see the notes after them.", "values": {"sites": {"Y": {"Vzz_1e21_V_per_m2": 2.34, "asymmetry": 0.22}, "Ni": {"Vzz_1e21_V_per_m2": -0.19, "asymmetry": 0.0, "isotope": "61Ni", "quadrupole_coupling_size_MHz": 0.757, "highest_NQR_line_MHz": 0.378}, "Cu1": {"Vzz_1e21_V_per_m2": 0.11, "asymmetry": 0.0, "Vzz_axis": "along c", "isotope": "63Cu", "quadrupole_coupling_size_MHz": 0.56, "highest_NQR_line_MHz": 0.28}, "Cu2": {"Vzz_1e21_V_per_m2": -0.53, "asymmetry": 0.09, "Vzz_axis": "along c (towards a neighbouring Ge)", "isotope": "63Cu", "quadrupole_coupling_size_MHz": 2.8, "highest_NQR_line_MHz": 1.4}, "Ge1": {"Vzz_1e21_V_per_m2": -10.3, "asymmetry": 0.0, "isotope": "73Ge", "quadrupole_coupling_size_MHz": 48.9, "highest_NQR_line_MHz": 8.16}, "Ge2": {"Vzz_1e21_V_per_m2": -10.5, "asymmetry": 0.0, "isotope": "73Ge", "quadrupole_coupling_size_MHz": 49.8, "highest_NQR_line_MHz": 8.29}, "Ge3": {"Vzz_1e21_V_per_m2": -1.93, "asymmetry": 0.37, "isotope": "73Ge", "quadrupole_coupling_size_MHz": 9.12, "highest_NQR_line_MHz": 1.5}}}, "structure": {"cell": {"a": 4.085, "c": 9.916}, "sites": [["Y", "2g", 0, 0.5, 0.2423], ["Ni", "1a", 0, 0, 0], ["Cu", "1b", 0.5, 0.5, 0], ["Cu", "2g", 0, 0.5, 0.6356], ["Ge", "1c", 0.5, 0.5, 0.5], ["Ge", "1d", 0, 0, 0.5], ["Ge", "2g", 0, 0.5, 0.8736]], "relaxed_in": "r²SCAN", "starting_structure": "a calculated one from the Alexandria database"}, "ground_state": {"method": "r²SCAN", "program": "our DFT code", "energy_above_hull_meV_per_atom": 56, "magnetic_order": "none"}, "notes_on_the_results": {"notes": ["At Cu1, a coarser mesh of k-points changes the gradient by 20%.", "By Löwdin's projections, Cu1's d orbitals hold 9.69 electrons, and dxy + dx²−y² − (dxz + dyz)/2 − dz² is +0.01, with z along the axis of Vzz; Cu2's d orbitals hold 9.68 electrons, and dxy + dx²−y² − (dxz + dyz)/2 − dz² is +0.01, with z along the axis of Vzz. These counts move charge from anions to cations, so they compare only between sites with like neighbours, and to about 0.03 electron. A positive imbalance makes Vzz more positive, but uneven p orbitals, which aren't counted, often outweigh it.", "At Y, Ni, Ge1, Ge2 and Ge3, a coarser mesh of k-points may change the gradient by up to a quarter, or by 0.04 × 10²¹ V/m² where it is small."]}, "run_times": {"this_property": ["Our DFT code, r²SCAN single point with electric field gradients (10 atoms, 2,352 k-points): 38 s on 16 vCPUs (AMD EPYC).", "Our DFT code, r²SCAN single point with electric field gradients (10 atoms, 1,152 k-points): 2.0 min on 4 vCPUs (Intel Xeon).", "Our DFT code, r²SCAN single point (10 atoms, 576 k-points): 54 s on 4 vCPUs (Intel Xeon).", "Together these used 22 vCPU-minutes."]}}